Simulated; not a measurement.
{"formula": "K3TlPa2Te6", "space_group": "C2/m", "property": "effective masses", "method": {"name": "r²SCAN+rVV10 without spin–orbit coupling or phonons, as the bare bands' conductivity masses, averaged over each edge's carriers at 300 K", "program": "The DFT code and BoltzTraP2 26.3.1"}, "notes": ["A carrier's mass is the harmonic mean over directions.", "The distance to the next band is the least at one k-point, among the states within 0.1 eV of the edge.", "The masses are averaged over magnetic domains.", "The moments are held in their order, which a real crystal may have lost at 300 K. Another order, even of nearly the same energy, can halve or double a heavy mass.", "Values are capped at 50 mₑ. A heavier mass is only rough, and the interpolation's noise can make it far too light.", "In reality an actinide's 5f bands are much changed by spin–orbit coupling and by correlation, which are left out, so the figures for any edge that is made of them are only a rough guide.", "The remaining notes are on the crystal's structure and ground state.", "Few compounds of Pa have been made, so a missing competing phase is likelier than usual.", "A partly filled 5f shell has several states in r²SCAN, and a calculation can end in one that is up to 0.1 eV per atom above the lowest, with another gap and another ranking of the magnetic orders.", "With moments on an open 5f shell, the gap in r²SCAN+rVV10 was typically one to two thirds of HSE06's in our tests, both without spin–orbit coupling, which may narrow them.", "With spin–orbit coupling a gap in r²SCAN+rVV10 is usually too narrow, so it needn't be nearer the real one than the gap without.", "r²SCAN+rVV10 can choose the wrong magnetic order, or give one to a crystal that really has none."], "caution": "Some of these results are doubtful; see the notes after them.", "values": {"electron_mass_mₑ": 15, "electron_masses_by_direction_mₑ": {"along b": 7.2, "at 13° from the normal to the ab plane": 20, "at 13° from a": "over 50"}, "electron_density_of_states_mass_mₑ": 7.5, "effective_density_of_conduction_states_at_300_K_per_cm3": 5.2e+20, "distance_to_the_next_conduction_band_of_its_spin_eV": 0.05, "hole_mass_mₑ": "over 50", "hole_masses_by_direction_mₑ": {"along b": "over 50", "at 24° from [101]": "over 50", "at 16° from [10−1]": "over 50"}, "hole_density_of_states_mass_mₑ": 18, "effective_density_of_valence_states_at_300_K_per_cm3": 1.9e+21, "distance_to_the_next_valence_band_of_its_spin_eV": 0.03}, "structure": {"cell": {"a": 20.693, "b": 4.591, "c": 9.804, "beta": 104.02}, "sites": [["K", "2a", 0, 0, 0], ["K", "4i", 0.3462, 0, 0.6619], ["Tl", "2c", 0, 0, 0.5], ["Pa", "4i", 0.3344, 0, 0.1672], ["Te", "4i", 0.173, 0, 0.6245], ["Te", "4i", 0.1756, 0, 0.0618], ["Te", "4i", 0.4805, 0, 0.2409]], "relaxed_in": "r²SCAN+rVV10", "starting_structure": "a calculated one from the Alexandria database"}, "ground_state": {"method": "r²SCAN+rVV10", "program": "dft", "energy_above_hull_meV_per_atom": 30, "magnetic_order": "antiferromagnetic"}, "notes_on_the_results": {"notes": ["Electrons: 7.21 mₑ along b, 19.8 at 13° from the normal to the ab plane and 64 at 13° from a, with a harmonic mean of 14.6. Their density-of-states mass, with all bands and valleys, is 7.53 mₑ. At the edge's own wavevector, the next band of its spin lies 0.11 eV higher. Among the states within 0.1 eV of the edge, that vertical distance falls to about 0.05 eV.", "Holes: 120 mₑ along b, 330 at 24° from [101] and 5100 at 16° from [10−1], with a harmonic mean of 270. Their density-of-states mass, with all bands and valleys, is 18.0 mₑ. At the edge's own wavevector, the next band of its spin lies 0.05 eV lower. Among the states within 0.1 eV of the edge, that vertical distance falls to about 0.03 eV.", "HSE06 puts a band edge in another valley, so the masses may differ from these.", "The gap of these bands, 0.73 eV, is well under HSE06's, 1.35, so their edges may be other states than the real ones, or have other shapes.", "The magnetic cell is twice as large as the crystal's primitive cell. That folds the bands, so the next band can be the same one, brought from another wavevector.", "The remaining notes are on the crystal's structure and ground state.", "The ground state's moments on protactinium are the spins alone, without the orbital moments that spin–orbit coupling brings. The real moments on protactinium, and their order, may be quite different, or they may vanish.", "The ground state's band edges weren't searched for again with spin–orbit coupling, so its gap with that may be too wide."], "on_the_method": {"known_error": "We have no test on magnets or on bands as narrow as its electrons' and holes', whose masses depend strongly on the functional, and whose real carriers often hop as small polarons."}}, "run_times": {"this_property": ["r²SCAN+rVV10 single point with band energies, 5 runs (24 atoms, 48 k-points, spin-polarised): from 56 s (bands at 37 k-points) to 10 min (bands at 320 k-points) on 16 vCPUs, summing to 30 min.", "BoltzTraP2, band interpolation and Boltzmann transport (24 atoms, 22 bands, 257 irreducible k-points): 8 s on 4 vCPUs (AMD EPYC).", "Together these used 8.0 vCPU-hours."]}}